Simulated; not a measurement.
{"material": "amorphous Si₅₂La₃₅Al₁₃ oxynitride with 37% N", "nominal_atomic_percent": {"Al": 5.23, "La": 14.08, "N": 22.11, "O": 37.65, "Si": 20.92}, "how_its_cells_were_made": "The learned potential PET-MAD-S 1.6 cooled 6 melts of about 99 atoms (starting temperature 3800 to 4300 K) at 84 to 95 K/ps, with its pressure corrected to DFT's, to 45% of their starting temperature, and then to 300 K in a few ps. VASP, in r²SCAN+rVV10 without spin, then relaxed each glass's atoms and volume at 0 K. Springs kept the hot anions from pairing. So fast a quench leaves more disorder than a real glass has, and the composition may really crystallise or unmix.", "cell": "Number 4 of 6. One cell's values scatter about the glass's.", "atoms_in_the_cell": {"Al": 5, "La": 14, "N": 23, "O": 38, "Si": 22}, "structure": {"method": "A learned potential's quench, last relaxed in r²SCAN+rVV10 by our DFT code.", "cubic_cell_side_angstrom": 11.21, "positions_angstrom": {"Al": [[0.84, 4.71, 1.3], [0.37, 4.04, 4.37], [3.3, 4.13, 2.46], [6.86, 9.9, 4.48], [6.1, 6.64, 10.1]], "La": [[3.16, 4.95, 5.28], [9.53, 3.14, 8.18], [7.55, 7.93, 7.17], [1.0, 7.3, 3.9], [7.51, 4.72, 5.04], [5.96, 2.78, 1.71], [9.95, 9.96, 2.77], [4.83, 3.4, 8.21], [9.75, 7.28, 10.84], [2.18, 0.32, 1.9], [2.12, 8.23, 8.44], [4.87, 1.29, 4.68], [5.42, 0.09, 10.08], [4.49, 8.18, 2.46]], "N": [[8.56, 2.94, 10.38], [2.92, 1.41, 10.35], [6.1, 9.77, 0.66], [0.54, 10.34, 6.42], [6.44, 7.28, 1.48], [0.38, 10.22, 0.79], [9.92, 0.75, 8.0], [6.71, 5.08, 10.96], [0.81, 10.77, 9.32], [7.58, 4.83, 2.44], [7.14, 0.21, 5.62], [5.16, 0.69, 2.19], [0.3, 7.6, 6.91], [9.1, 2.52, 1.77], [5.38, 5.0, 6.22], [9.93, 3.72, 3.71], [5.01, 9.82, 4.34], [7.52, 7.81, 10.19], [7.35, 10.88, 8.57], [4.67, 5.15, 1.56], [1.56, 4.54, 3.05], [1.63, 1.28, 7.74], [9.36, 9.32, 7.35]], "O": [[10.86, 5.12, 8.09], [9.28, 1.05, 4.19], [7.46, 8.4, 5.02], [8.75, 8.71, 1.16], [5.86, 2.56, 10.35], [3.28, 6.18, 7.53], [3.4, 10.42, 8.95], [7.49, 0.8, 0.7], [3.22, 2.73, 1.36], [5.48, 9.91, 7.02], [2.97, 9.4, 6.12], [10.16, 0.93, 11.1], [0.16, 1.23, 2.79], [4.26, 3.39, 3.72], [2.45, 0.68, 5.21], [8.39, 2.74, 6.14], [0.93, 2.84, 5.54], [4.95, 7.67, 6.2], [6.94, 2.41, 4.11], [1.6, 9.87, 3.83], [3.42, 2.77, 6.35], [0.37, 5.45, 5.45], [0.94, 7.99, 10.46], [9.6, 9.94, 9.92], [10.38, 8.76, 4.71], [3.47, 4.18, 10.37], [4.32, 6.77, 10.53], [7.52, 10.51, 2.94], [1.07, 3.39, 0.12], [2.66, 9.06, 1.22], [3.19, 6.95, 4.0], [10.26, 5.12, 1.3], [5.82, 6.57, 8.38], [9.12, 6.06, 6.37], [7.11, 3.95, 8.48], [5.44, 1.27, 7.48], [2.19, 5.78, 0.74], [0.22, 7.83, 1.76]], "Si": [[10.86, 10.77, 10.58], [1.85, 10.35, 5.34], [3.69, 5.54, 0.15], [8.0, 1.58, 5.08], [8.84, 1.76, 0.29], [10.64, 8.98, 6.34], [9.16, 4.22, 2.19], [2.59, 2.9, 11.04], [9.0, 10.57, 8.43], [6.45, 5.63, 1.38], [4.85, 6.32, 7.12], [7.1, 3.67, 10.09], [2.31, 0.41, 9.16], [7.21, 8.47, 0.54], [0.26, 0.2, 7.77], [6.52, 11.0, 1.72], [6.47, 0.04, 7.19], [1.16, 8.7, 0.72], [2.05, 1.95, 6.26], [10.04, 2.07, 3.13], [4.59, 9.2, 5.82], [10.74, 6.07, 6.79]]}}, "density": {"method": "The volume that VASP's r²SCAN+rVV10 gave after the learned potential's quench.", "known_error": "It was 4% from the measured density (root mean square) in 45 oxide glasses and dense films.", "g_per_cm3": 4.28}, "thermal_conductivity": {"method": "Calculated by the harmonic theory of Allen and Feldman, in r²SCAN+rVV10 without spin, by our plane-wave PAW DFT code. That relaxed the cell's atoms again at its volume, to 0.003 eV/Å, and found its force constants by perturbation theory, at 500 eV and Γ. They were interpolated to 4×4×4 wavevectors, with the long-ranged forces of the Born charges. A mode's diffusivity sums its couplings to the others by the heat flux, and we gave that sum's delta function a Gaussian's standard deviation of 1.3 meV, which is four spacings of the lower half of the modes. The modes have Bose–Einstein statistics, and the structure is frozen at every temperature. Anharmonicity, the long free paths of sound waves, any electrons' heat and a film's interfaces are left out.", "known_error": "It usually reads low, and it failed its check on films. For about 55 bulk oxide glasses at room temperature, it gave a median 0.8 of the measured value, and 0.65 to 1.1 for eight in ten. About a quarter of those were measured as diffusivities, which we multiplied by our own heat capacities. For 19 oxide and nitride films the median was 0.8 too, but that range was 0.5 to 1.6, and it predicted the changes between one laboratory's films no better than assuming none. In–Zn and In–Ga–Zn oxides read 0.45 to 0.75, and no oxide of Hf or Zr could be checked. Other temperatures are nearly unchecked, and the cold values can be much lower still, as Si₃N₄'s was at 100 K.", "at_300_k_w_per_m_k": 0.716, "along_x_y_and_z_at_300_k_w_per_m_k": [0.739, 0.718, 0.693], "by_temperature_w_per_m_k": {"100 K": 0.35, "150 K": 0.487, "200 K": 0.587, "250 K": 0.661, "300 K": 0.716, "400 K": 0.79, "500 K": 0.834, "600 K": 0.861}}, "dielectric_response": {"method": "Perturbation theory in r²SCAN+rVV10 by our DFT code, on a shifted 2×2×2 mesh, with the ions' part from the harmonic modes at Γ. One soft mode can dominate that part in a cell.", "known_error": "These weren't themselves checked against measurements. In 356 oxide cells both constants were a median 2% above those of a method in VASP, whose static constant erred by about 25% against measured oxides. That one was 1.6 to 1.8 times too high for five of nine films with much La or Zr, and only 0.4 to 0.6 of the four highest measured constants, those of Nb₂O₅, SrTa₂O₆, LaLuO₃ and a bismuth borate.", "electronic_dielectric_constant": 3.72, "static_dielectric_constant": 14.2, "mean_born_charges_e": {"Al": 2.68, "La": 4.03, "N": -2.49, "O": -2.13, "Si": 3.12}}, "run_times": ["r²SCAN+rVV10 relaxation, perturbation theory with a field and Allen–Feldman sums in our DFT code (102 atoms): 538 s on 16 vCPUs (AMD EPYC)."]}